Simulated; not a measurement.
{"series": "The ions of MoO2X2, in the gas", "what_changes": "the ligand X", "about": "These values are gathered from the members' own records, and the series may have further members that aren't given here. A pair of members is compared in the methods that have both. The methods disagree on it if two put it in opposite orders, each by more than any stated margin, and it's otherwise too close to tell if one is within that margin. Signs are counted likewise. A percentage is null where the mean size is within the margin. Agreement between methods doesn't show that they're right.", "quantities": [{"quantity": "the vertical ionisation energy, in eV", "methods_and_checks": ["Single points in PySCF, in a triple-zeta basis with diffuse functions (quadruple zeta for CCSD(T)), on ωB97X-D3(BJ) structures, with a shared spin–orbit shift and, unless the value is vertical, zero-point energy. A member may never have been made. The check that follows covers only the members that are marked as within it. On 24 measured vertical ionisation energies of transition metals' compounds (d⁰ and d¹⁰ halides and oxides, metallocenes and two carbonyls), ωB97M-V is off by a mean of 0.22 eV (2.3%), which passes the limit of 5% that was set beforehand, as do its trends."], "members": [{"member": "MoO2H2 (X = H)", "note": "In the reference determinant of B2GP-PLYP-D3(BJ), MoO2H2⁺ at the neutral's structure is a mixture of spins (⟨S²⟩ is 0.98, against 0.75 for a pure doublet), which makes B2GP-PLYP-D3(BJ) less sure.", "ωB97M-V": 11.96, "PBE0-D3(BJ)": 11.8, "r²SCAN-D4": 11.78, "B2GP-PLYP-D3(BJ)": 12.52, "CCSD(T)": 12.09}, {"member": "MoO2F2 (X = F)", "note": "In the reference determinant of B2GP-PLYP-D3(BJ), MoO2F2⁺ at the neutral's structure is a mixture of spins (⟨S²⟩ is 0.97, against 0.75 for a pure doublet), which makes B2GP-PLYP-D3(BJ) less sure.", "ωB97M-V": 12.47, "PBE0-D3(BJ)": 12.32, "r²SCAN-D4": 12.19, "B2GP-PLYP-D3(BJ)": 13.01, "CCSD(T)": 12.62}, {"member": "MoO2Cl2 (X = Cl)", "note": "In the reference determinant of B2GP-PLYP-D3(BJ), MoO2Cl2⁺ at the neutral's structure is a mixture of spins (⟨S²⟩ is 0.96, against 0.75 for a pure doublet), which makes B2GP-PLYP-D3(BJ) less sure.", "ωB97M-V": 12.05, "PBE0-D3(BJ)": 11.82, "r²SCAN-D4": 11.64, "B2GP-PLYP-D3(BJ)": 12.54, "CCSD(T)": 12.18}, {"member": "MoO2Br2 (X = Br)", "ωB97M-V": 11.24, "PBE0-D3(BJ)": 11.01, "r²SCAN-D4": 10.9, "B2GP-PLYP-D3(BJ)": 11.09, "CCSD(T)": 11.17}, {"member": "MoO2I2 (X = I)", "ωB97M-V": 9.96, "PBE0-D3(BJ)": 9.79, "r²SCAN-D4": 9.72, "B2GP-PLYP-D3(BJ)": 9.84, "CCSD(T)": 9.87}, {"member": "MoO2(NH2)2 (X = NH2, amido)", "note": "In the reference determinant of B2GP-PLYP-D3(BJ), MoO2(NH2)2⁺ at the neutral's structure is a mixture of spins (⟨S²⟩ is 0.97, against 0.75 for a pure doublet), which makes B2GP-PLYP-D3(BJ) less sure.", "ωB97M-V": 9.83, "PBE0-D3(BJ)": 9.58, "r²SCAN-D4": 9.41, "B2GP-PLYP-D3(BJ)": 9.74, "CCSD(T)": 9.69}, {"member": "MoO2(NMe2)2 (X = NMe2, dimethylamido)", "note": "In the reference determinant of B2GP-PLYP-D3(BJ), MoO2(NMe2)2⁺ at the neutral's structure is a mixture of spins (⟨S²⟩ is 1.01, against 0.75 for a pure doublet), which makes B2GP-PLYP-D3(BJ) less sure.", "ωB97M-V": 8.26, "PBE0-D3(BJ)": 8.01, "r²SCAN-D4": 7.84, "B2GP-PLYP-D3(BJ)": 8.3}, {"member": "MoO2(OH)2 (X = OH, hydroxo)", "note": "In the reference determinant of B2GP-PLYP-D3(BJ), MoO2(OH)2⁺ at the neutral's structure is a mixture of spins (⟨S²⟩ is 0.95, against 0.75 for a pure doublet), which makes B2GP-PLYP-D3(BJ) less sure.", "ωB97M-V": 11.47, "PBE0-D3(BJ)": 11.27, "r²SCAN-D4": 11.14, "B2GP-PLYP-D3(BJ)": 11.91, "CCSD(T)": 11.57}, {"member": "MoO2(OMe)2 (X = OMe, methoxo)", "note": "In the reference determinant of B2GP-PLYP-D3(BJ), MoO2(OMe)2⁺ at the neutral's structure is a mixture of spins (⟨S²⟩ is 0.91, against 0.75 for a pure doublet), which makes B2GP-PLYP-D3(BJ) less sure.", "ωB97M-V": 10.91, "PBE0-D3(BJ)": 10.52, "r²SCAN-D4": 10.17, "B2GP-PLYP-D3(BJ)": 10.84, "CCSD(T)": 10.87}, {"member": "MoO2(acac)2 (X = acac, acetylacetonato)", "ωB97M-V": 8.81, "PBE0-D3(BJ)": 8.55, "r²SCAN-D4": 8.33, "B2GP-PLYP-D3(BJ)": 8.79}, {"member": "MoO2(Me-amd)2 (X = Me-amd, N,N'-dimethylacetamidinato)", "ωB97M-V": 7.77, "PBE0-D3(BJ)": 7.51, "r²SCAN-D4": 7.27, "B2GP-PLYP-D3(BJ)": 7.77}], "agreement": {"margin": 0.05, "all methods": {"on_each_member's_sign": {"agree": 11, "disagree": 0}, "on_each_pair's_order": {"agree": 54, "disagree": 1}}, "PBE0-D3(BJ) against ωB97M-V": {"on_each_member's_sign": {"agree": 11, "disagree": 0}, "on_each_pair's_order": {"agree": 54, "disagree": 0, "too_close_to_tell": 1}, "mean_difference": -0.232, "mean_absolute_difference_as_percent_of_the_mean_size": 2.2, "mean_absolute_difference_in_changes_between_members_as_percent_of_their_mean_size": 3.8}, "r²SCAN-D4 against ωB97M-V": {"on_each_member's_sign": {"agree": 11, "disagree": 0}, "on_each_pair's_order": {"agree": 54, "disagree": 1}, "mean_difference": -0.395, "mean_absolute_difference_as_percent_of_the_mean_size": 3.8, "mean_absolute_difference_in_changes_between_members_as_percent_of_their_mean_size": 8.9}, "B2GP-PLYP-D3(BJ) against ωB97M-V": {"on_each_member's_sign": {"agree": 11, "disagree": 0}, "on_each_pair's_order": {"agree": 54, "disagree": 0, "too_close_to_tell": 1}, "mean_difference": 0.147, "mean_absolute_difference_as_percent_of_the_mean_size": 2.2, "mean_absolute_difference_in_changes_between_members_as_percent_of_their_mean_size": 17.1}, "CCSD(T) against ωB97M-V": {"on_each_member's_sign": {"agree": 8, "disagree": 0}, "on_each_pair's_order": {"agree": 28, "disagree": 0}, "mean_difference": 0.0212, "mean_absolute_difference_as_percent_of_the_mean_size": 0.9, "mean_absolute_difference_in_changes_between_members_as_percent_of_their_mean_size": 12.0}}}, {"quantity": "the adiabatic ionisation energy, in eV", "methods_and_checks": ["Single points in PySCF, in a triple-zeta basis with diffuse functions (quadruple zeta for CCSD(T)), on ωB97X-D3(BJ) structures, with a shared spin–orbit shift and, unless the value is vertical, zero-point energy. A member may never have been made. Each ion has the lowest form that any start reached. Other isomers weren't searched for, and may lie lower. The check that follows covers only the members that are marked as within it. On 23 measured adiabatic ionisation energies of transition metals' compounds (small oxides, carbonyls, Cp compounds and three monofluorides), ωB97M-V is off by a mean of 0.22 eV (2.9%), which passes the limit of 5% that was set beforehand, as do its trends."], "members": [{"member": "MoO2H2 (X = H)", "note": "MoO2H2⁺ has 1 stretched or broken Mo–H bond (2.64 Å) and 1 new O–H contact at a bonding distance (0.97 Å). So this value isn't comparable with an intact ion's."}, {"member": "MoO2F2 (X = F)", "note": "In the reference determinant of B2GP-PLYP-D3(BJ), MoO2F2⁺ is a mixture of spins (⟨S²⟩ is 0.94, against 0.75 for a pure doublet), which makes B2GP-PLYP-D3(BJ) less sure.", "ωB97M-V": 12.1, "PBE0-D3(BJ)": 11.97, "r²SCAN-D4": 11.86, "B2GP-PLYP-D3(BJ)": 12.55, "CCSD(T)": 12.25}, {"member": "MoO2Cl2 (X = Cl)", "ωB97M-V": 11.66, "PBE0-D3(BJ)": 11.48, "r²SCAN-D4": 11.37, "B2GP-PLYP-D3(BJ)": 11.96, "CCSD(T)": 11.8}, {"member": "MoO2Br2 (X = Br)", "ωB97M-V": 10.97, "PBE0-D3(BJ)": 10.89, "r²SCAN-D4": 10.9, "B2GP-PLYP-D3(BJ)": 10.94, "CCSD(T)": 11.03}, {"member": "MoO2I2 (X = I)", "ωB97M-V": 9.88, "PBE0-D3(BJ)": 9.81, "r²SCAN-D4": 9.82, "B2GP-PLYP-D3(BJ)": 9.82, "CCSD(T)": 9.9}, {"member": "MoO2(NH2)2 (X = NH2, amido)", "ωB97M-V": 9.57, "PBE0-D3(BJ)": 9.45, "r²SCAN-D4": 9.33, "B2GP-PLYP-D3(BJ)": 9.44, "CCSD(T)": 9.5}, {"member": "MoO2(NMe2)2 (X = NMe2, dimethylamido)", "note": "In the reference determinant of B2GP-PLYP-D3(BJ), MoO2(NMe2)2⁺ is a mixture of spins (⟨S²⟩ is 0.96, against 0.75 for a pure doublet), which makes B2GP-PLYP-D3(BJ) less sure.", "ωB97M-V": 7.96, "PBE0-D3(BJ)": 7.79, "r²SCAN-D4": 7.65, "B2GP-PLYP-D3(BJ)": 8.02}, {"member": "MoO2(OH)2 (X = OH, hydroxo)", "ωB97M-V": 10.83, "PBE0-D3(BJ)": 10.72, "r²SCAN-D4": 10.66, "B2GP-PLYP-D3(BJ)": 11.07, "CCSD(T)": 11.01}, {"member": "MoO2(OMe)2 (X = OMe, methoxo)", "ωB97M-V": 10.18, "PBE0-D3(BJ)": 10.03, "r²SCAN-D4": 9.96, "B2GP-PLYP-D3(BJ)": 10.3, "CCSD(T)": 10.3}, {"member": "MoO2(acac)2 (X = acac, acetylacetonato)", "ωB97M-V": 8.11, "PBE0-D3(BJ)": 8.06, "r²SCAN-D4": 8.04, "B2GP-PLYP-D3(BJ)": 8.13}, {"member": "MoO2(Me-amd)2 (X = Me-amd, N,N'-dimethylacetamidinato)", "ωB97M-V": 7.39, "PBE0-D3(BJ)": 7.23, "r²SCAN-D4": 7.16, "B2GP-PLYP-D3(BJ)": 7.41}]}, {"quantity": "the adiabatic electron affinity, in eV", "methods_and_checks": ["Single points in PySCF, in a triple-zeta basis with diffuse functions (quadruple zeta for CCSD(T)), on ωB97X-D3(BJ) structures, with a shared spin–orbit shift and, unless the value is vertical, zero-point energy. A member may never have been made. Each ion has the lowest form that any start reached. Other isomers weren't searched for, and may lie lower. The check that follows covers only the members that are marked as within it. On 36 measured adiabatic electron affinities of transition metals' compounds (mostly oxides and carbonyls, with only two halides), ωB97M-V is off by a mean of 0.20 eV (9.8%), which passes the limit of 12% that was set beforehand, as do its trends."], "members": [{"member": "MoO2H2 (X = H)", "ωB97M-V": 2.45, "PBE0-D3(BJ)": 2.34, "r²SCAN-D4": 2.24, "B2GP-PLYP-D3(BJ)": 2.12, "CCSD(T)": 2.28}, {"member": "MoO2F2 (X = F)", "ωB97M-V": 2.19, "PBE0-D3(BJ)": 2.04, "r²SCAN-D4": 1.85, "B2GP-PLYP-D3(BJ)": 1.85, "CCSD(T)": 2.02}, {"member": "MoO2Cl2 (X = Cl)", "ωB97M-V": 2.79, "PBE0-D3(BJ)": 2.6, "r²SCAN-D4": 2.4, "B2GP-PLYP-D3(BJ)": 2.38, "CCSD(T)": 2.57}, {"member": "MoO2Br2 (X = Br)", "ωB97M-V": 2.9, "PBE0-D3(BJ)": 2.69, "r²SCAN-D4": 2.5, "B2GP-PLYP-D3(BJ)": 2.45, "CCSD(T)": 2.68}, {"member": "MoO2I2 (X = I)", "ωB97M-V": 3.09, "PBE0-D3(BJ)": 2.85, "r²SCAN-D4": 2.66, "B2GP-PLYP-D3(BJ)": 2.57, "CCSD(T)": 2.82}, {"member": "MoO2(NH2)2 (X = NH2, amido)", "ωB97M-V": 1.19, "PBE0-D3(BJ)": 1.03, "r²SCAN-D4": 0.89, "B2GP-PLYP-D3(BJ)": 0.86, "CCSD(T)": 1.05}, {"member": "MoO2(NMe2)2 (X = NMe2, dimethylamido)", "ωB97M-V": 1.11, "PBE0-D3(BJ)": 0.93, "r²SCAN-D4": 0.8, "B2GP-PLYP-D3(BJ)": 0.68}, {"member": "MoO2(OH)2 (X = OH, hydroxo)", "ωB97M-V": 1.59, "PBE0-D3(BJ)": 1.44, "r²SCAN-D4": 1.29, "B2GP-PLYP-D3(BJ)": 1.26, "CCSD(T)": 1.45}, {"member": "MoO2(OMe)2 (X = OMe, methoxo)", "ωB97M-V": 1.47, "PBE0-D3(BJ)": 1.31, "r²SCAN-D4": 1.15, "B2GP-PLYP-D3(BJ)": 1.09, "CCSD(T)": 1.29}, {"member": "MoO2(acac)2 (X = acac, acetylacetonato)", "ωB97M-V": 1.36, "PBE0-D3(BJ)": 1.24, "r²SCAN-D4": 1.15, "B2GP-PLYP-D3(BJ)": 1.0}, {"member": "MoO2(Me-amd)2 (X = Me-amd, N,N'-dimethylacetamidinato)", "note": "MoO2(Me-amd)2⁻ has 1 stretched or broken Mo–N bond (4.29 Å). So this value isn't comparable with an intact ion's.", "ωB97M-V": 0.96, "PBE0-D3(BJ)": 0.87, "r²SCAN-D4": 0.74, "B2GP-PLYP-D3(BJ)": 0.59}], "agreement": {"margin": 0.05, "all methods": {"on_each_member's_sign": {"agree": 11, "disagree": 0}, "on_each_pair's_order": {"agree": 54, "disagree": 0, "too_close_to_tell": 1}}, "PBE0-D3(BJ) against ωB97M-V": {"on_each_member's_sign": {"agree": 11, "disagree": 0}, "on_each_pair's_order": {"agree": 55, "disagree": 0}, "mean_difference": -0.16, "mean_absolute_difference_as_percent_of_the_mean_size": 8.3, "mean_absolute_difference_in_changes_between_members_as_percent_of_their_mean_size": 5.6}, "r²SCAN-D4 against ωB97M-V": {"on_each_member's_sign": {"agree": 11, "disagree": 0}, "on_each_pair's_order": {"agree": 54, "disagree": 0, "too_close_to_tell": 1}, "mean_difference": -0.312, "mean_absolute_difference_as_percent_of_the_mean_size": 16.3, "mean_absolute_difference_in_changes_between_members_as_percent_of_their_mean_size": 9.7}, "B2GP-PLYP-D3(BJ) against ωB97M-V": {"on_each_member's_sign": {"agree": 11, "disagree": 0}, "on_each_pair's_order": {"agree": 55, "disagree": 0}, "mean_difference": -0.386, "mean_absolute_difference_as_percent_of_the_mean_size": 20.1, "mean_absolute_difference_in_changes_between_members_as_percent_of_their_mean_size": 7.4}, "CCSD(T) against ωB97M-V": {"on_each_member's_sign": {"agree": 8, "disagree": 0}, "on_each_pair's_order": {"agree": 28, "disagree": 0}, "mean_difference": -0.189, "mean_absolute_difference_as_percent_of_the_mean_size": 8.5, "mean_absolute_difference_in_changes_between_members_as_percent_of_their_mean_size": 6.0}}}, {"quantity": "the peak of the total cross section for ionisation by electrons, in Å²", "methods_and_checks": ["The binary-encounter-Bethe (BEB) model, on PySCF's Hartree–Fock orbitals with its threshold moved to DFT's ionisation energy, or on G₀W₀'s levels from ωB97X-D3(BJ). Both have core potentials beyond Ne. On 1 measured peak cross section of a transition metal's compound, BEB on Hartree–Fock's levels is off by 0.30 Å² (2.0%), but that is too few to judge."], "members": [{"member": "MoO2H2 (X = H)", "BEB on Hartree–Fock's levels": 7.15, "BEB on G₀W₀'s levels": 8.23}, {"member": "MoO2F2 (X = F)", "BEB on Hartree–Fock's levels": 7.53, "BEB on G₀W₀'s levels": 9.1}, {"member": "MoO2Cl2 (X = Cl)", "BEB on Hartree–Fock's levels": 11.4, "BEB on G₀W₀'s levels": 13.3}, {"member": "MoO2Br2 (X = Br)", "BEB on Hartree–Fock's levels": 12.8, "BEB on G₀W₀'s levels": 14.9}, {"member": "MoO2I2 (X = I)", "BEB on Hartree–Fock's levels": 15.1, "BEB on G₀W₀'s levels": 17.3}, {"member": "MoO2(NH2)2 (X = NH2, amido)", "BEB on Hartree–Fock's levels": 11.2, "BEB on G₀W₀'s levels": 13.3}, {"member": "MoO2(NMe2)2 (X = NMe2, dimethylamido)", "BEB on Hartree–Fock's levels": 21.0, "BEB on G₀W₀'s levels": 24.7}, {"member": "MoO2(OH)2 (X = OH, hydroxo)", "BEB on Hartree–Fock's levels": 9.39, "BEB on G₀W₀'s levels": 11.3}, {"member": "MoO2(OMe)2 (X = OMe, methoxo)", "BEB on Hartree–Fock's levels": 14.1, "BEB on G₀W₀'s levels": 16.9}, {"member": "MoO2(acac)2 (X = acac, acetylacetonato)", "BEB on Hartree–Fock's levels": 32.4, "BEB on G₀W₀'s levels": 39.1}, {"member": "MoO2(Me-amd)2 (X = Me-amd, N,N'-dimethylacetamidinato)", "BEB on Hartree–Fock's levels": 33.6, "BEB on G₀W₀'s levels": 40.0}], "agreement": {"BEB on G₀W₀'s levels against BEB on Hartree–Fock's levels": {"on_each_member's_sign": {"agree": 11, "disagree": 0}, "on_each_pair's_order": {"agree": 54, "disagree": 0, "too_close_to_tell": 1}, "mean_difference": 2.95, "mean_absolute_difference_as_percent_of_the_mean_size": 18.5, "mean_absolute_difference_in_changes_between_members_as_percent_of_their_mean_size": 19.7}}}, {"quantity": "the mean static electronic polarisability, in Å³", "methods_and_checks": ["ωB97M-V without its VV10 term, in PySCF, with all electrons in x2c-TZVPPall and diffuse functions. The polarisability is the electronic part alone, from the dipole in small static fields. The check that follows covers only the members that are marked as within it. On 16 measured polarisabilities (of hydrides, halides, three metallocenes and OsO4), ωB97M-V is off by a mean of 0.31 Å³ (3.6%), which passes the limit of 6% that was set beforehand, as do its trends."], "members": [{"member": "MoO2H2 (X = H)", "ωB97M-V": 6.91}, {"member": "MoO2F2 (X = F)", "ωB97M-V": 6.16}, {"member": "MoO2Cl2 (X = Cl)", "ωB97M-V": 10.6}, {"member": "MoO2Br2 (X = Br)", "ωB97M-V": 12.9}, {"member": "MoO2I2 (X = I)", "ωB97M-V": 17.2}, {"member": "MoO2(NH2)2 (X = NH2, amido)", "ωB97M-V": 9.57}, {"member": "MoO2(NMe2)2 (X = NMe2, dimethylamido)", "ωB97M-V": 17.6}, {"member": "MoO2(OH)2 (X = OH, hydroxo)", "ωB97M-V": 7.74}, {"member": "MoO2(OMe)2 (X = OMe, methoxo)", "ωB97M-V": 11.9}, {"member": "MoO2(acac)2 (X = acac, acetylacetonato)", "ωB97M-V": 27.4}, {"member": "MoO2(Me-amd)2 (X = Me-amd, N,N'-dimethylacetamidinato)", "ωB97M-V": 26.1}]}]}